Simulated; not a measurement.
{"formula": "UTeO5", "space_group": "Pbcm", "property": "band gap", "method": {"name": "HSE06, without phonons or spin–orbit coupling, but for the values that name the coupling", "program": "dft"}, "notes": ["HSE06's band edges were sought on its k-mesh, at points where the ground state's bands lie at or near their edges, and where its own levels pointed to a narrower gap. So a place that symmetry doesn't fix is usually taken from those bands, and is only rough.", "The change that spin–orbit coupling makes to the gap is from HSE06 made self-consistent with it.", "Coordinates of k are in the reciprocal axes of the conventional cell."], "structure": {"cell": {"a": 5.258, "b": 10.119, "c": 7.801}, "sites": [["U", "4d", 0.03, 0.0132, 0.25], ["Te", "4c", 0.3775, 0.25, 0], ["O", "4d", 0.2485, 0.6142, 0.25], ["O", "4d", 0.2663, 0.216, 0.25], ["O", "4d", 0.3136, 0.9124, 0.25], ["O", "8e", 0.1532, 0.1026, 0.5212]], "relaxed_in": "r²SCAN+rVV10", "starting_structure": "a measured one from the Crystallography Open Database"}, "values": {"band_gap_eV": 3.84, "gap_type": "indirect", "valence_top_at": "near k = (0.47, 0.11, 0.42)", "conduction_bottom_at": "zone-boundary point k = (0.5, 0, 0)", "least_direct_gap_eV": 3.89, "least_direct_gap_at": "Γ", "band_gap_with_spin_orbit_eV": 3.62, "least_direct_gap_with_spin_orbit_eV": 3.65}, "ground_state": {"method": "r²SCAN+rVV10", "program": "dft", "energy_above_hull_meV_per_atom": 0, "band_gap_eV": 2.34, "band_gap_with_spin_orbit_eV": 1.98, "magnetic_order": "none"}, "notes_on_the_results": {"notes": ["A uranyl group also absorbs light from about 2.5 eV (Skrodzki et al., 2018, Sci. Rep. 8, 11629), by an excitation within the group, which a band gap leaves out."]}, "run_times": {"this_property": ["HSE06 single point with band energies, 2 runs (28 atoms): 2.7 min (18 k-points, bands at 3 k-points) and 9.2 min (45 k-points, bands at 9 k-points) on 16 vCPUs (AMD EPYC).", "HSE06+SOC single point with band energies (28 atoms, 18 k-points, bands at 3 k-points): 28 min on 16 vCPUs (AMD EPYC).", "Together these used 11 vCPU-hours."]}}